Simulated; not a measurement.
{"title": "First ligand exchange, on hydroxylated wurtzite ZnO(10-10), with 3.0 terminal OH, 3.0 bridging OH and 3.0 H₂O per nm²: InMe₃ binds at O–H and loses Me as CH₄", "sort": "first ligand exchange", "process": "Steps of this sort occur in a precursor's half-cycle of atomic layer deposition. These molecules and this surface are one of many combinations that were calculated for comparison, and need not be a working process.", "equation": "O–H* + InMe₃ → O–InMe₂* + CH₄", "notation": "A star marks what is bound to the surface. Me is methyl.", "surface": "hydroxylated wurtzite ZnO(10-10), with 3.0 terminal OH, 3.0 bridging OH and 3.0 H₂O per nm²", "molecules": ["InMe₃, trimethylindium (TMIn)", "CH₄, methane"], "series": [{"series": "on several surfaces: InMe₃ binds at X–H and loses Me as CH₄", "what_changes": "the surface", "here": "hydroxylated wurtzite ZnO(10-10), with 3.0 terminal OH, 3.0 bridging OH and 3.0 H₂O per nm²"}, {"series": "on hydroxylated wurtzite ZnO(10-10), with 3.0 terminal OH, 3.0 bridging OH and 3.0 H₂O per nm²: MMe₃ binds at O–H and loses Me as CH₄", "what_changes": "the central atom M", "here": "In"}], "method": {"slab": "The slab was cut from the bulk crystal, with 4 bilayers, of which the lowest 2 are held. Water was partly split on it, at places that were sought with the learned potential PET-MAD and ranked in r²SCAN+rVV10. Its back has the same ending, which is held too. The cell has r²SCAN+rVV10's own lattice constants. For this record DFT relaxed all but the 88 held atoms of the slab's 176 (Zn₆₄H₃₂O₈₀), in a periodic cell of 12.90 by 10.39 Å at 90° (1.34 nm²) that is 30 Å high.", "dft": "Plane-wave PAW DFT in our DFT code, with a cutoff of 540 eV (around which the plane waves fade out), the Γ point alone, Gaussian smearing of 0.01 eV and a dipole correction. Each gas is one molecule in a box, at the same cutoff. Structures were converged on r²SCAN+rVV10's own forces, to 0.03 eV/Å unless a doubt says otherwise, by our optimiser, in which a learned potential only chooses the next point. Each energy is then a single point with a search for lower electronic states, magnetic ones included. The values in HSE06-D3(BJ), rev-vdW-DF2 and RPBE are such single points on r²SCAN+rVV10's structures, and not those methods' own minima or saddles. RPBE has no dispersion term, so can put a state that dispersion binds, as it does a large adsorbed molecule, far too high.", "search": "Paths were searched with the potential PET-MAD (PET-MAD-S 1.6, learned from r²SCAN without spin), with D3(BJ) added. From 30 choices of reacting atoms it relaxed 215 poses with the bonds half made, tried to climb from 32 of them to saddles, and drove the bonds from 20 other starts, and found 37 paths, repeats included. The choices were of these sorts: at an OH bonded to one Zn, with that group's own hydrogen; at an OH₂ bonded to one Zn, with that group's own hydrogen; at an OH bonded to three Zn, with that group's own hydrogen; at an OH₂ bonded to one Zn, with the proton of a neighbour, an OH bonded to one Zn; at an OH bonded to three Zn, with the proton of a neighbour, an OH bonded to one Zn; at an OH bonded to one Zn, with the proton of a neighbour, an OH bonded to three Zn; at an OH bonded to one Zn, with the proton of a neighbour, an OH₂ bonded to one Zn; at an OH₂ bonded to one Zn, with that group's own hydrogen, from a start that also touches an O atom bonded to three Zn; and 4 more. A second learned potential made 192 further searches for saddles and relaxed 200 poses of the adsorbed gas. 8 of the lowest paths were then tried in DFT. The record gives one that runs downhill from the gas if there is one, and otherwise the lowest, preferring those without side reactions. Each saddle has a negative curvature in DFT, and was followed down on both sides. A lower path, or another reaction altogether, may exist. Any barrier between the gas and the path's start wasn't searched for in DFT.", "zero_point_terms": "They are harmonic, from the vibrations of 23 atoms at and around the reacting bonds, with all the others held. Each is for r²SCAN+rVV10's own states, and needn't suit a method whose value is between others.", "warnings": "The optimiser's points go through the program's interface for dynamics, which can warn of a trajectory's energy whenever the search jumps to an unrelated structure. A real change of electronic state at a given structure shows against its single point, and is then listed as a doubt."}, "known_errors": ["This sort of step missed our check against measurements. Against 4 measured apparent activation energies, of silanes with silica's OH and of water with Al–CH₃, with zero-point terms added, r²SCAN+rVV10 was off by 0.27 eV on average (31% of their mean size), and too low in 2. On the same structures the error was 0.26 eV (30%) in HSE06-D3(BJ), 0.28 eV (33%) in rev-vdW-DF2, 0.48 eV (56%) in RPBE. Of 5 differences over 0.3 eV between those cases, r²SCAN+rVV10 had the right sign in 3, and was off by 0.45 eV (55%) on average. One reference was measured in supercritical CO₂, and one is our slope through two measured rates. No barrier of a metal precursor, or on a nitride, was checked. As a rough test of energies, one molecule's ligand exchanges in r²SCAN+rVV10 released this share of a whole cycle's measured heat, which includes the film's condensation: 72% for Al₂O₃.", "In 97 random steps of this kind, searched with one potential, a second search with twice the tries found a path more than 0.1 eV lower, or one with no barrier, in 16, where barriers averaged 0.9 eV. Three slower ones hadn't ended, and neither search can find a mechanism that wasn't among its routes.", "On our structures, mostly of non-metals, VASP's single points repeated 133 of r²SCAN+rVV10's barriers to 0.008 eV on average (1% of their mean size), and 159 reaction energies to 0.012 eV (1%). A finer k-mesh moved such values by under 0.01 eV on average (under 1%), and by 0.17 eV at most.", "Energies are electronic ones, extrapolated to no smearing, with no zero-point, thermal or entropy terms and no spin–orbit coupling. They hold for this slab and coverage, and the slab's size wasn't varied for this case."], "doubts": ["Some of these results are doubtful; see the notes after them."], "reacting_bonds": {"site_and_mechanism": "at an OH bonded to one Zn, with the proton of a neighbour, an OH₂ bonded to one Zn", "bonds_to_form": ["H169–C178", "In177–O164"], "bonds_to_break": ["O162–H169", "In177–C178"]}, "outcome": "One saddle was found on the path.", "values": [{"quantity": "barrier", "definition": "The energy of the saddle less that of the adsorbed complex. The path itself starts 0.05 eV above the latter, and no barrier between those two was calculated.", "eV": {"r²SCAN+rVV10": 0.58, "HSE06-D3(BJ)": 0.68, "rev-vdW-DF2": 0.56, "RPBE": 0.5}, "agreement": "The slab's 3 methods with dispersion span 0.12 eV, or 21% of r²SCAN+rVV10's value.", "zero_point_term_to_add_eV": {"r²SCAN+rVV10": -0.09}}, {"quantity": "saddle's energy from the gas", "definition": "The energy of the saddle less that of the reactants apart. It's negative where the saddle lies below the gas's level.", "eV": {"r²SCAN+rVV10": -0.49, "HSE06-D3(BJ)": -0.35, "rev-vdW-DF2": -0.24, "RPBE": 0.66}, "agreement": "The slab's 3 methods with dispersion agree on the sign, and span 0.25 eV, or 51% of r²SCAN+rVV10's value. RPBE, without dispersion, has the opposite sign to r²SCAN+rVV10.", "zero_point_term_to_add_eV": {"r²SCAN+rVV10": -0.07}}, {"quantity": "reverse barrier", "definition": "The energy of the saddle less that of the path's end.", "eV": {"r²SCAN+rVV10": 1.91, "HSE06-D3(BJ)": 1.94, "rev-vdW-DF2": 1.85, "RPBE": 1.83}, "agreement": "The slab's 3 methods with dispersion span 0.09 eV, or 5% of r²SCAN+rVV10's value.", "zero_point_term_to_add_eV": {"r²SCAN+rVV10": -0.12}}, {"quantity": "largest rise", "definition": "Each method's own largest rise from one state to a later one, between the reactants and the products, among the states that it calculated. In r²SCAN+rVV10 it's from the adsorbed complex to the saddle.", "eV": {"r²SCAN+rVV10": 0.58, "HSE06-D3(BJ)": 0.68, "rev-vdW-DF2": 0.56, "RPBE": 0.66}, "agreement": "The slab's 3 methods with dispersion span 0.12 eV, or 21% of r²SCAN+rVV10's value.", "zero_point_term_to_add_eV": {"r²SCAN+rVV10": -0.09}}, {"quantity": "adsorption energy", "definition": "The energy of the adsorbed complex less that of the reactants apart. It's negative where the gas binds. The value includes a change of the surface's own, in which H160–O167 parted. Only places near the reacting sites were searched.", "eV": {"r²SCAN+rVV10": -1.07, "HSE06-D3(BJ)": -1.03, "rev-vdW-DF2": -0.8, "RPBE": 0.16}, "agreement": "The slab's 3 methods with dispersion agree on the sign, and span 0.27 eV, or 25% of r²SCAN+rVV10's value. RPBE, without dispersion, has the opposite sign to r²SCAN+rVV10.", "zero_point_term_to_add_eV": {"r²SCAN+rVV10": 0.02}}, {"quantity": "reaction energy", "definition": "The energy of the products apart less that of the reactants apart. It's negative where the step releases energy. The surface after was relaxed from this path's end, and may not be in its lowest form.", "eV": {"r²SCAN+rVV10": -2.15, "HSE06-D3(BJ)": -2.06, "rev-vdW-DF2": -1.9, "RPBE": -1.36}, "agreement": "The slab's 3 methods with dispersion agree on the sign, and span 0.25 eV, or 12% of r²SCAN+rVV10's value. RPBE, without dispersion, has the same sign as r²SCAN+rVV10.", "zero_point_term_to_add_eV": {"r²SCAN+rVV10": 0.01}}, {"quantity": "reaction energy before anything leaves", "definition": "The energy of the path's end less that of the reactants apart.", "eV": {"r²SCAN+rVV10": -2.4, "HSE06-D3(BJ)": -2.29, "rev-vdW-DF2": -2.09, "RPBE": -1.17}, "agreement": "The slab's 3 methods with dispersion agree on the sign, and span 0.31 eV, or 13% of r²SCAN+rVV10's value. RPBE, without dispersion, has the same sign as r²SCAN+rVV10.", "zero_point_term_to_add_eV": {"r²SCAN+rVV10": 0.05}}, {"quantity": "desorption energy of what leaves", "definition": "The energy of the products apart less that of the path's end. It includes the surface's relaxation afterwards, and no barrier to it was searched for.", "eV": {"r²SCAN+rVV10": 0.25, "HSE06-D3(BJ)": 0.23, "rev-vdW-DF2": 0.19, "RPBE": -0.19}, "agreement": "The slab's 3 methods with dispersion agree on the sign, and span 0.06 eV, or 24% of r²SCAN+rVV10's value. RPBE, without dispersion, has the opposite sign to r²SCAN+rVV10.", "zero_point_term_to_add_eV": {"r²SCAN+rVV10": -0.04}}], "rate_constants": {"about": "log₁₀ of rates in s⁻¹ over one saddle at one site, by harmonic transition-state theory. Each takes its method's energies, and r²SCAN+rVV10's quantum vibrations of the atoms that the zero-point terms cover, with those under 50 cm⁻¹ raised to that. The spread is that of the methods with dispersion. It isn't the whole error, since tunnelling, other paths, anharmonic motion and the other atoms' entropy are left out. None is given where a barrier is too low for the theory, or from a molecule that the method binds by under 3kT. They haven't been checked against measurements, and aren't rates of growth or etching.", "tables": [{"of": "From the gas over the saddle. It's for a free site and an ideal gas at 1 Torr, and holds while adsorbed molecules mostly desorb again. None is given where they would mostly fill the site.", "rates": [{"celsius": 100, "log10_per_second": {"r²SCAN+rVV10": null, "HSE06-D3(BJ)": null, "rev-vdW-DF2": 3.9, "RPBE": -8.3}}, {"celsius": 200, "log10_per_second": {"r²SCAN+rVV10": null, "HSE06-D3(BJ)": 4.3, "rev-vdW-DF2": 3.1, "RPBE": -6.5}}, {"celsius": 300, "log10_per_second": {"r²SCAN+rVV10": null, "HSE06-D3(BJ)": 3.6, "rev-vdW-DF2": 2.6, "RPBE": -5.3}}, {"celsius": 400, "log10_per_second": {"r²SCAN+rVV10": 4.2, "HSE06-D3(BJ)": 3.1, "rev-vdW-DF2": 2.3, "RPBE": -4.4}, "spread_in_decades": 1.9}]}, {"of": "From the adsorbed complex over the saddle. The molecule can desorb instead, so this doesn't rank gases by how readily they react.", "rates": [{"celsius": 100, "log10_per_second": {"r²SCAN+rVV10": 6.5, "HSE06-D3(BJ)": 5.1, "rev-vdW-DF2": 6.8, "RPBE": null}, "spread_in_decades": 1.7}, {"celsius": 200, "log10_per_second": {"r²SCAN+rVV10": 8.0, "HSE06-D3(BJ)": 6.9, "rev-vdW-DF2": 8.2, "RPBE": null}, "spread_in_decades": 1.3}, {"celsius": 300, "log10_per_second": {"r²SCAN+rVV10": 8.9, "HSE06-D3(BJ)": 8.0, "rev-vdW-DF2": 9.1, "RPBE": null}, "spread_in_decades": 1.1}, {"celsius": 400, "log10_per_second": {"r²SCAN+rVV10": 9.6, "HSE06-D3(BJ)": 8.8, "rev-vdW-DF2": 9.7, "RPBE": null}, "spread_in_decades": 0.9}]}, {"of": "Backwards from the path's end over the saddle. The molecule can desorb instead, so this doesn't rank gases by how readily they react.", "rates": [{"celsius": 100, "log10_per_second": {"r²SCAN+rVV10": -12.5, "HSE06-D3(BJ)": -12.8, "rev-vdW-DF2": -11.6, "RPBE": null}, "spread_in_decades": 1.2}, {"celsius": 200, "log10_per_second": {"r²SCAN+rVV10": -7.4, "HSE06-D3(BJ)": -7.7, "rev-vdW-DF2": -6.7, "RPBE": null}, "spread_in_decades": 1.0}, {"celsius": 300, "log10_per_second": {"r²SCAN+rVV10": -4.1, "HSE06-D3(BJ)": -4.3, "rev-vdW-DF2": null, "RPBE": null}}, {"celsius": 400, "log10_per_second": {"r²SCAN+rVV10": -1.7, "HSE06-D3(BJ)": -1.9, "rev-vdW-DF2": null, "RPBE": null}}]}]}, "notes": ["A separate search over sites and conformers found no product of this equation alone that lies more than 0.05 eV below this path's."], "states": {"about": "All of these are r²SCAN+rVV10's, unless a key names another method. An atom's number is its place in the cell, and a bonded neighbour is any atom within about 1.3 times the sum of the covalent radii, which at a saddle can be a mere contact. Energies count from the surface before the step, with any arriving gas far away. An imaginary wavenumber is from DFT's curvature along a direction that the optimiser's model gave, so its size is a lower limit. Stiff vibrations are the harmonic ones above 1300 cm⁻¹, of the atoms around the reacting bonds alone. A slab's gap and edges are those of the whole thin slab at its k-points, surface states and underside included, so they aren't the material's own. Where a molecule has no bound empty level, its LUMO is a state of its box. The dipole is the whole cell's, and is positive where its positive end is on top.", "in_order": [{"state": "the surface before the step", "is": "a minimum", "lengths_Å": {"O162–H169": 1.0}, "stiff_vibrations_per_cm": [1368, 1697, 3003, 3013, 3072, 3837], "bonded_neighbours_Å": {"O162": "H169 1.00, H159 1.00, Zn141 2.02", "O164": "H173 0.96, Zn149 1.93", "H169": "O162 1.00"}, "bader_charges_e": {"O162": -1.26, "O164": -1.25, "H169": 0.64}, "gap_eV": {"r²SCAN+rVV10": 1.8, "HSE06-D3(BJ)": 3.14}, "band_edges_from_the_vacuum_eV": {"r²SCAN+rVV10": {"highest_filled": -5.87, "lowest_empty": -4.07}, "HSE06-D3(BJ)": {"highest_filled": -6.81, "lowest_empty": -3.67}}, "dipole_e_Å": -0.04}, {"state": "the arriving gas", "is": "a molecule of InC₃H₉", "lengths_Å": {"In177–C178": 2.17}, "bonded_neighbours_Å": {"In177": "C178 2.17, C182 2.17, C186 2.17", "C178": "H181 1.09, H180 1.09, H179 1.09, In177 2.17"}, "bader_charges_e": {"In177": 1.23, "C178": -0.38}, "homo_lumo_gap_eV": {"r²SCAN+rVV10": 4.75, "HSE06-D3(BJ)": 5.39}}, {"state": "the adsorbed complex", "is": "a minimum off the path, the lowest that was found with the gas whole, which may lie at another site", "energy_eV": -1.07, "lengths_Å": {"In177–C178": 2.21, "In177–O167": 2.26, "In177–H172": 2.69}, "bonded_neighbours_Å": {"O167": "H172 0.99, Zn144 1.95, In177 2.26", "H172": "O167 0.99", "In177": "C186 2.18, C182 2.20, C178 2.21, O167 2.26", "C178": "H179 1.09, H181 1.09, H180 1.10, In177 2.21"}, "bader_charges_e": {"O167": -1.29, "H172": 0.62, "In177": 1.32, "C178": -0.39, "sum over the atoms from the gas": -0.06}, "gap_eV": {"r²SCAN+rVV10": 1.18, "HSE06-D3(BJ)": 2.08}, "dipole_e_Å": -0.5, "other_bonds_since_the_reactants": "O147–H160 and O167–In177 formed, and H160–O167 parted"}, {"state": "the path's start", "is": "a minimum", "energy_eV": -1.01, "lengths_Å": {"H169–C178": 2.35, "In177–O164": 2.26, "O162–H169": 0.97, "In177–C178": 2.21}}, {"state": "the saddle", "is": "a saddle", "energy_eV": -0.49, "lengths_Å": {"H169–C178": 1.39, "In177–O164": 2.19, "O162–H169": 1.27, "In177–C178": 2.4}, "angles_deg": {"O162–H169–C178": 158, "In177–C178–H169": 71, "C178–In177–O164": 96}, "imaginary_wavenumber_per_cm": 1111, "bonded_neighbours_Å": {"O162": "H159 0.97, Zn141 1.94", "O164": "H173 0.97, Zn149 1.97, In177 2.19", "H169": "C178 1.39", "In177": "C186 2.15, C182 2.15, C178 2.40, O164 2.19", "C178": "H179 1.09, H180 1.09, H181 1.10, H169 1.39, In177 2.40"}, "bader_charges_e": {"O162": -1.24, "O164": -1.27, "H169": 0.45, "In177": 1.4, "C178": -0.45}, "gap_eV": {"r²SCAN+rVV10": 1.8, "HSE06-D3(BJ)": 3.1}, "dipole_e_Å": 0.05}, {"state": "the path's end", "is": "a minimum", "energy_eV": -2.4, "lengths_Å": {"H169–C178": 1.09, "In177–O164": 2.23, "O162–H169": 2.52, "In177–C178": 4.27}, "bonded_neighbours_Å": {"O162": "H159 0.99, Zn141 1.94, In177 2.14", "O164": "H173 0.97, Zn149 1.96, In177 2.23", "H169": "C178 1.09", "In177": "O162 2.14, O164 2.23, C186 2.15, C182 2.15", "C178": "H180 1.09, H179 1.09, H181 1.09, H169 1.09"}, "bader_charges_e": {"O162": -1.29, "O164": -1.26, "H169": 0.01, "In177": 1.45, "C178": -0.01}, "gap_eV": {"r²SCAN+rVV10": 1.8, "HSE06-D3(BJ)": 3.14}, "dipole_e_Å": 0.06, "other_bonds_since_the_reactants": "O162–In177 formed"}, {"state": "the surface after the step", "is": "a minimum", "lengths_Å": {"In177–O164": 2.24}, "bonded_neighbours_Å": {"O162": "H159 0.98, Zn141 1.94, In177 2.14", "O164": "H173 0.97, Zn149 1.96, In177 2.24", "In177": "O162 2.14, O164 2.24, C186 2.14, C182 2.15"}, "bader_charges_e": {"O162": -1.28, "O164": -1.26, "In177": 1.45}, "gap_eV": {"r²SCAN+rVV10": 1.8, "HSE06-D3(BJ)": 3.14}, "band_edges_from_the_vacuum_eV": {"r²SCAN+rVV10": {"highest_filled": -5.73, "lowest_empty": -3.93}, "HSE06-D3(BJ)": {"highest_filled": -6.67, "lowest_empty": -3.53}}, "dipole_e_Å": 0.06, "other_bonds_since_the_reactants": "O162–In177 formed"}, {"state": "the leaving gas", "is": "a molecule of CH₄", "lengths_Å": {"H169–C178": 1.09}, "bonded_neighbours_Å": {"H169": "C178 1.09", "C178": "H181 1.09, H169 1.09, H179 1.09, H180 1.09"}, "bader_charges_e": {"H169": 0.0, "C178": 0.02}, "homo_lumo_gap_eV": {"r²SCAN+rVV10": 9.74, "HSE06-D3(BJ)": 10.18}}]}, "structures": {"about": "Positions in Å of the reacting groups and the atoms that hold them, with the vacuum along +z. The slab is periodic in its plane, so two bonded atoms may be printed a cell apart. The minima and saddles are r²SCAN+rVV10's.", "the path's start": "Zn141 4.86 7.84 17.70; Zn149 1.57 7.71 17.78; H159 4.99 5.66 18.85; O162 5.14 6.59 19.26; O164 1.20 6.64 19.36; H169 4.54 6.68 20.02; H173 0.26 6.69 19.58; In177 2.27 6.70 21.35; C178 3.43 8.54 20.94; H179 2.96 9.35 21.49; H180 3.39 8.82 19.88; H181 4.48 8.51 21.23; C182 3.29 4.76 21.12; H183 2.72 4.00 21.65; H184 4.31 4.75 21.51; H185 3.34 4.47 20.06; C186 0.52 6.87 22.62; H187 0.79 6.82 23.67; H188 0.01 7.82 22.44; H189 -0.18 6.06 22.41", "the saddle": "Zn141 4.87 7.83 17.75; Zn149 1.60 7.71 17.74; H159 4.89 5.94 19.23; O162 5.02 6.89 19.43; O164 1.27 6.70 19.40; H169 4.25 7.42 20.29; H173 0.32 6.77 19.61; In177 2.36 6.43 21.28; C178 3.69 8.42 21.07; H179 3.74 8.48 22.16; H180 2.81 8.98 20.74; H181 4.55 8.99 20.71; C182 3.38 4.56 20.97; H183 2.79 3.73 21.37; H184 4.35 4.56 21.47; H185 3.55 4.38 19.91; C186 0.93 7.22 22.68; H187 1.34 7.25 23.69; H188 0.66 8.23 22.38; H189 0.03 6.61 22.69", "the path's end": "Zn141 4.83 7.83 17.78; Zn149 1.60 7.72 17.71; H159 4.79 5.80 18.99; O162 4.70 6.71 19.36; O164 1.49 6.68 19.37; H169 6.19 8.46 20.39; H173 0.61 6.75 19.76; In177 3.16 6.78 20.84; C178 6.66 9.22 21.00; H179 6.57 8.94 22.05; H180 6.16 10.17 20.84; H181 7.72 9.31 20.75; C182 3.09 4.77 21.58; H183 2.07 4.48 21.80; H184 3.69 4.63 22.48; H185 3.48 4.11 20.80; C186 3.10 8.88 21.30; H187 3.73 9.15 22.15; H188 3.45 9.42 20.42; H189 2.07 9.19 21.51"}, "notes_on_the_results": {"doubts": ["By the adsorbed complex, H160–O167 parted too. The equation doesn't show that, and the energies include it."]}, "run_times": ["search for the step's paths with the learned potential PET-MAD and D3(BJ) (189 atoms): 4,548 s on 16 vCPUs (Intel Xeon).", "first guesses at the step's saddles with the learned potential PET-MAD and D3(BJ) (189 atoms): 746 s on 16 vCPUs (AMD EPYC).", "searches for saddles and their ends with a learned potential, and not DFT, 3 runs (189 atoms): 28 to 268 s each on one shared H100.", "turning groups about their bonds, with no energies: 4 s on 4 vCPUs (AMD EPYC).", "relaxations with a learned potential, and not DFT, 2 runs (184 to 189 atoms): 41 to 45 s each on one shared H100.", "checks of the proposed structures with the learned potential PET-MAD and D3(BJ), 2 runs (189 atoms): 36 to 412 s each on 8 vCPUs (AMD EPYC).", "r²SCAN+rVV10 relaxation in our DFT code, with the learned potential PET-MAD choosing the steps, 10 runs (176 to 189 atoms): 45 to 167 s each on 16 vCPUs (AMD EPYC, Intel Xeon).", "r²SCAN+rVV10 single point in our DFT code, with a search for lower electronic states, 13 runs (176 to 189 atoms): 76 to 487 s each on 16 vCPUs (AMD EPYC, Intel Xeon, Intel Xeon 6975P-C).", "r²SCAN+rVV10 relaxation of a molecule in our DFT code, with the learned potential PET-MAD choosing the steps, 3 runs (5 to 13 atoms): 16 to 27 s each on 8 vCPUs (AMD EPYC).", "r²SCAN+rVV10 single point of a molecule in our DFT code, with a search for lower electronic states, 3 runs (5 to 13 atoms): 23 to 30 s each on 8 vCPUs (AMD EPYC).", "r²SCAN+rVV10 search for saddles and their ends in our DFT code, with the learned potential PET-MAD choosing the steps (189 atoms): 3,438 s on 16 vCPUs (AMD EPYC).", "search for the lowest product with the learned potential PET-MAD and D3(BJ) (189 atoms): 841 s on 16 vCPUs (AMD EPYC).", "relaxations with the learned potential PET-MAD and D3(BJ) (184 atoms): 184 s on 16 vCPUs (Intel Xeon).", "rev-vdW-DF2 single point of a molecule in our DFT code, with a search for lower electronic states, 2 runs (5 to 13 atoms): 19 to 50 s each on 8 vCPUs (AMD EPYC, Intel Xeon).", "RPBE single point of a molecule in our DFT code, with a search for lower electronic states, 2 runs (5 to 13 atoms): 10 to 12 s each on 8 vCPUs (AMD EPYC).", "HSE06-D3(BJ) single point of a molecule in our DFT code, with a search for lower electronic states, 2 runs (5 to 13 atoms): 17 to 27 s each on 8 vCPUs (AMD EPYC).", "rev-vdW-DF2 single point in our DFT code, with a search for lower electronic states (176 atoms): 78 s on 16 vCPUs (AMD EPYC).", "RPBE single point in our DFT code, with a search for lower electronic states (176 atoms): 50 s on 16 vCPUs (Intel Xeon).", "HSE06-D3(BJ) single point in our DFT code, with a search for lower electronic states (176 atoms): 21 s on one H100.", "rev-vdW-DF2 single points on 4 structures in our DFT code, with a search for lower electronic states (189 atoms): 244 s on 16 vCPUs (AMD EPYC).", "RPBE single points on 4 structures in our DFT code, with a search for lower electronic states (189 atoms): 682 s on 16 vCPUs (Intel Xeon).", "HSE06-D3(BJ) single points on 4 structures in our DFT code, with a search for lower electronic states (189 atoms): 70 s on one H100.", "r²SCAN+rVV10 force constants by finite differences in our DFT code, 5 runs (176 to 189 atoms): 707 to 2,265 s each on 16 vCPUs (AMD EPYC, Intel Xeon).", "r²SCAN+rVV10 force constants by finite differences in our DFT code, 2 runs (5 to 13 atoms): 90 to 747 s each on 8 vCPUs (AMD EPYC, Intel Xeon)."]}